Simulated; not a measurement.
{"series": "Core levels after adsorption of CF3COOH on Ru(0001)", "what_changes": "how the surface is ended", "about": "These values are gathered from the members' own records, and the series may have further members that aren't given here. A pair of members is compared in the methods that have both. The methods disagree on it if two put it in opposite orders, each by more than any stated margin, and it's otherwise too close to tell if one is within that margin. Signs are counted likewise. A percentage is null where the mean size is within the margin. Agreement between methods doesn't show that they're right.", "quantities": [{"quantity": "O 1s binding energy from the Fermi level, in eV", "methods_and_checks": ["Plane-wave PAW DFT in VASP 6.6.1, as the difference of total energies with and without a core hole, corrected on a surface for the hole's periodic images. Each functional takes the same structure, which r²SCAN+rVV10 in our DFT code relaxed, mostly from a learned potential's proposal. Each element's binding energies are tied to one measured line, so the functionals' agreement on their size shows little, and it's their changes between members that test them. The runs have a frozen core, and on our test molecules r²SCAN's 2p shifts of Al, Si, P and S were on average 6 to 7% larger than all-electron PySCF's, by up to 0.6 eV, and some metals' were off by as large a share or more. A small shift whose initial- and final-state parts nearly cancel can be off by a larger one. A member with unlike atoms of an element gives the sort that its note names. Unless the quantity names an element, that atom can be of another element from one member to the next, as the one that binds comes first. Outside metals each face has its own zero, its vacuum level, so a change of binding energy between faces includes that of their potentials, and spectra wouldn't show it as it stands. Members can differ in their site and coverage, and their own records have the known errors."], "members": [{"member": "bare Ru(0001)", "note": "1s of O in CF3COOH, bonded to C, and to Ru of the surface; its sort is unchecked against measurements", "r²SCAN": 530.23, "RPBE": 530.29, "PBEsol": 530.45}, {"member": "Ru(0001), with a quarter layer of O in hcp hollows (2×2)", "note": "1s of O in CF3COOH, bonded to C, and to Ru of the surface; its sort is unchecked against measurements", "r²SCAN": 532.34, "RPBE": 532.2, "PBEsol": 532.33}], "agreement": {"margin": 0.1, "all methods": {"on_each_member's_sign": {"agree": 2, "disagree": 0}, "on_each_pair's_order": {"agree": 1, "disagree": 0}}, "RPBE against r²SCAN": {"on_each_member's_sign": {"agree": 2, "disagree": 0}, "on_each_pair's_order": {"agree": 1, "disagree": 0}, "mean_difference": -0.04, "mean_absolute_difference_as_percent_of_the_mean_size": 0.0, "mean_absolute_difference_in_changes_between_members_as_percent_of_their_mean_size": 9.5}, "PBEsol against r²SCAN": {"on_each_member's_sign": {"agree": 2, "disagree": 0}, "on_each_pair's_order": {"agree": 1, "disagree": 0}, "mean_difference": 0.105, "mean_absolute_difference_as_percent_of_the_mean_size": 0.0, "mean_absolute_difference_in_changes_between_members_as_percent_of_their_mean_size": 10.9}}}, {"quantity": "shift from free CF3COOH's O bonded to C, in eV", "methods_and_checks": ["Plane-wave PAW DFT in VASP 6.6.1, as the difference of total energies with and without a core hole, corrected on a surface for the hole's periodic images. Each functional takes the same structure, which r²SCAN+rVV10 in our DFT code relaxed, mostly from a learned potential's proposal. Each element's binding energies are tied to one measured line, so the functionals' agreement on their size shows little, and it's their changes between members that test them. The runs have a frozen core, and on our test molecules r²SCAN's 2p shifts of Al, Si, P and S were on average 6 to 7% larger than all-electron PySCF's, by up to 0.6 eV, and some metals' were off by as large a share or more. A small shift whose initial- and final-state parts nearly cancel can be off by a larger one. A member with unlike atoms of an element gives the sort that its note names. Unless the quantity names an element, that atom can be of another element from one member to the next, as the one that binds comes first. Outside metals each face has its own zero, its vacuum level, so a change of binding energy between faces includes that of their potentials, and spectra wouldn't show it as it stands. Members can differ in their site and coverage, and their own records have the known errors."], "members": [{"member": "bare Ru(0001)", "note": "1s of O in CF3COOH, bonded to C, and to Ru of the surface; counted from free CF3COOH's O bonded to C; its sort is unchecked against measurements", "RPBE": -4.12, "PBEsol": -3.85}, {"member": "Ru(0001), with a quarter layer of O in hcp hollows (2×2)", "note": "1s of O in CF3COOH, bonded to C, and to Ru of the surface; counted from free CF3COOH's O bonded to C; its sort is unchecked against measurements", "r²SCAN": -1.91, "RPBE": -2.06, "PBEsol": -1.85}]}, {"quantity": "C 1s binding energy from the Fermi level, in eV", "methods_and_checks": ["Plane-wave PAW DFT in VASP 6.6.1, as the difference of total energies with and without a core hole, corrected on a surface for the hole's periodic images. Each functional takes the same structure, which r²SCAN+rVV10 in our DFT code relaxed, mostly from a learned potential's proposal. Each element's binding energies are tied to one measured line, so the functionals' agreement on their size shows little, and it's their changes between members that test them. The runs have a frozen core, and on our test molecules r²SCAN's 2p shifts of Al, Si, P and S were on average 6 to 7% larger than all-electron PySCF's, by up to 0.6 eV, and some metals' were off by as large a share or more. A small shift whose initial- and final-state parts nearly cancel can be off by a larger one. A member with unlike atoms of an element gives the sort that its note names. Unless the quantity names an element, that atom can be of another element from one member to the next, as the one that binds comes first. Outside metals each face has its own zero, its vacuum level, so a change of binding energy between faces includes that of their potentials, and spectra wouldn't show it as it stands. Members can differ in their site and coverage, and their own records have the known errors."], "members": [{"member": "bare Ru(0001)", "note": "1s of C in CF3COOH, bonded to 2 O and C, and to Ru of the surface; its sort is unchecked against measurements", "r²SCAN": 286.23, "RPBE": 286.23, "PBEsol": 286.36}, {"member": "Ru(0001), with a quarter layer of O in hcp hollows (2×2)", "note": "1s of C in CF3COOH, bonded to 2 O and C; its sort is unchecked against measurements", "r²SCAN": 287.68, "RPBE": 287.44, "PBEsol": 287.56}], "agreement": {"margin": 0.1, "all methods": {"on_each_member's_sign": {"agree": 2, "disagree": 0}, "on_each_pair's_order": {"agree": 1, "disagree": 0}}, "RPBE against r²SCAN": {"on_each_member's_sign": {"agree": 2, "disagree": 0}, "on_each_pair's_order": {"agree": 1, "disagree": 0}, "mean_difference": -0.12, "mean_absolute_difference_as_percent_of_the_mean_size": 0.0, "mean_absolute_difference_in_changes_between_members_as_percent_of_their_mean_size": 16.6}, "PBEsol against r²SCAN": {"on_each_member's_sign": {"agree": 2, "disagree": 0}, "on_each_pair's_order": {"agree": 1, "disagree": 0}, "mean_difference": 0.005, "mean_absolute_difference_as_percent_of_the_mean_size": 0.0, "mean_absolute_difference_in_changes_between_members_as_percent_of_their_mean_size": 17.2}}}, {"quantity": "shift from free CF3COOH's C bonded to 2 O and C, in eV", "methods_and_checks": ["Plane-wave PAW DFT in VASP 6.6.1, as the difference of total energies with and without a core hole, corrected on a surface for the hole's periodic images. Each functional takes the same structure, which r²SCAN+rVV10 in our DFT code relaxed, mostly from a learned potential's proposal. Each element's binding energies are tied to one measured line, so the functionals' agreement on their size shows little, and it's their changes between members that test them. The runs have a frozen core, and on our test molecules r²SCAN's 2p shifts of Al, Si, P and S were on average 6 to 7% larger than all-electron PySCF's, by up to 0.6 eV, and some metals' were off by as large a share or more. A small shift whose initial- and final-state parts nearly cancel can be off by a larger one. A member with unlike atoms of an element gives the sort that its note names. Unless the quantity names an element, that atom can be of another element from one member to the next, as the one that binds comes first. Outside metals each face has its own zero, its vacuum level, so a change of binding energy between faces includes that of their potentials, and spectra wouldn't show it as it stands. Members can differ in their site and coverage, and their own records have the known errors."], "members": [{"member": "bare Ru(0001)", "note": "1s of C in CF3COOH, bonded to 2 O and C, and to Ru of the surface; counted from free CF3COOH's C bonded to 2 O and C; its sort is unchecked against measurements", "r²SCAN": -5.12, "RPBE": -4.92, "PBEsol": -4.7}, {"member": "Ru(0001), with a quarter layer of O in hcp hollows (2×2)", "note": "1s of C in CF3COOH, bonded to 2 O and C; counted from free CF3COOH's C bonded to 2 O and C; its sort is unchecked against measurements", "r²SCAN": -3.51, "RPBE": -3.55, "PBEsol": -3.38}], "agreement": {"margin": 0.1, "all methods": {"on_each_member's_sign": {"agree": 2, "disagree": 0}, "on_each_pair's_order": {"agree": 1, "disagree": 0}}, "RPBE against r²SCAN": {"on_each_member's_sign": {"agree": 2, "disagree": 0}, "on_each_pair's_order": {"agree": 1, "disagree": 0}, "mean_difference": 0.08, "mean_absolute_difference_as_percent_of_the_mean_size": 2.8, "mean_absolute_difference_in_changes_between_members_as_percent_of_their_mean_size": 14.9}, "PBEsol against r²SCAN": {"on_each_member's_sign": {"agree": 2, "disagree": 0}, "on_each_pair's_order": {"agree": 1, "disagree": 0}, "mean_difference": 0.275, "mean_absolute_difference_as_percent_of_the_mean_size": 6.4, "mean_absolute_difference_in_changes_between_members_as_percent_of_their_mean_size": 18.0}}}, {"quantity": "F 1s binding energy from the Fermi level, in eV", "methods_and_checks": ["Plane-wave PAW DFT in VASP 6.6.1, as the difference of total energies with and without a core hole, corrected on a surface for the hole's periodic images. Each functional takes the same structure, which r²SCAN+rVV10 in our DFT code relaxed, mostly from a learned potential's proposal. Each element's binding energies are tied to one measured line, so the functionals' agreement on their size shows little, and it's their changes between members that test them. The runs have a frozen core, and on our test molecules r²SCAN's 2p shifts of Al, Si, P and S were on average 6 to 7% larger than all-electron PySCF's, by up to 0.6 eV, and some metals' were off by as large a share or more. A small shift whose initial- and final-state parts nearly cancel can be off by a larger one. A member with unlike atoms of an element gives the sort that its note names. Unless the quantity names an element, that atom can be of another element from one member to the next, as the one that binds comes first. Outside metals each face has its own zero, its vacuum level, so a change of binding energy between faces includes that of their potentials, and spectra wouldn't show it as it stands. Members can differ in their site and coverage, and their own records have the known errors."], "members": [{"member": "bare Ru(0001)", "note": "1s of F in CF3COOH, bonded to C; its sort is unchecked against measurements", "r²SCAN": 687.08, "RPBE": 687.03, "PBEsol": 687.0}, {"member": "Ru(0001), with a quarter layer of O in hcp hollows (2×2)", "note": "1s of F in CF3COOH, bonded to C; its own record has a doubt; its sort is unchecked against measurements", "r²SCAN": 688.06, "RPBE": 687.96, "PBEsol": 687.92}], "agreement": {"margin": 0.1, "all methods": {"on_each_member's_sign": {"agree": 2, "disagree": 0}, "on_each_pair's_order": {"agree": 1, "disagree": 0}}, "RPBE against r²SCAN": {"on_each_member's_sign": {"agree": 2, "disagree": 0}, "on_each_pair's_order": {"agree": 1, "disagree": 0}, "mean_difference": -0.075, "mean_absolute_difference_as_percent_of_the_mean_size": 0.0, "mean_absolute_difference_in_changes_between_members_as_percent_of_their_mean_size": 5.1}, "PBEsol against r²SCAN": {"on_each_member's_sign": {"agree": 2, "disagree": 0}, "on_each_pair's_order": {"agree": 1, "disagree": 0}, "mean_difference": -0.11, "mean_absolute_difference_as_percent_of_the_mean_size": 0.0, "mean_absolute_difference_in_changes_between_members_as_percent_of_their_mean_size": 6.1}}}, {"quantity": "shift from free CF3COOH's F bonded to C, in eV", "methods_and_checks": ["Plane-wave PAW DFT in VASP 6.6.1, as the difference of total energies with and without a core hole, corrected on a surface for the hole's periodic images. Each functional takes the same structure, which r²SCAN+rVV10 in our DFT code relaxed, mostly from a learned potential's proposal. Each element's binding energies are tied to one measured line, so the functionals' agreement on their size shows little, and it's their changes between members that test them. The runs have a frozen core, and on our test molecules r²SCAN's 2p shifts of Al, Si, P and S were on average 6 to 7% larger than all-electron PySCF's, by up to 0.6 eV, and some metals' were off by as large a share or more. A small shift whose initial- and final-state parts nearly cancel can be off by a larger one. A member with unlike atoms of an element gives the sort that its note names. Unless the quantity names an element, that atom can be of another element from one member to the next, as the one that binds comes first. Outside metals each face has its own zero, its vacuum level, so a change of binding energy between faces includes that of their potentials, and spectra wouldn't show it as it stands. Members can differ in their site and coverage, and their own records have the known errors."], "members": [{"member": "bare Ru(0001)", "note": "1s of F in CF3COOH, bonded to C; counted from free CF3COOH's F bonded to C; its sort is unchecked against measurements", "r²SCAN": -2.44, "RPBE": -2.46, "PBEsol": -2.36}, {"member": "Ru(0001), with a quarter layer of O in hcp hollows (2×2)", "note": "1s of F in CF3COOH, bonded to C; counted from free CF3COOH's F bonded to C; its own record has a doubt; its sort is unchecked against measurements", "r²SCAN": -1.3, "RPBE": -1.38, "PBEsol": -1.31}], "agreement": {"margin": 0.1, "all methods": {"on_each_member's_sign": {"agree": 2, "disagree": 0}, "on_each_pair's_order": {"agree": 1, "disagree": 0}}, "RPBE against r²SCAN": {"on_each_member's_sign": {"agree": 2, "disagree": 0}, "on_each_pair's_order": {"agree": 1, "disagree": 0}, "mean_difference": -0.05, "mean_absolute_difference_as_percent_of_the_mean_size": 2.7, "mean_absolute_difference_in_changes_between_members_as_percent_of_their_mean_size": 5.3}, "PBEsol against r²SCAN": {"on_each_member's_sign": {"agree": 2, "disagree": 0}, "on_each_pair's_order": {"agree": 1, "disagree": 0}, "mean_difference": 0.035, "mean_absolute_difference_as_percent_of_the_mean_size": 2.4, "mean_absolute_difference_in_changes_between_members_as_percent_of_their_mean_size": 7.9}}}, {"quantity": "shift from free CF3COOH's O bonded to H and C, in eV", "methods_and_checks": ["Plane-wave PAW DFT in VASP 6.6.1, as the difference of total energies with and without a core hole, corrected on a surface for the hole's periodic images. Each functional takes the same structure, which r²SCAN+rVV10 in our DFT code relaxed, mostly from a learned potential's proposal. Each element's binding energies are tied to one measured line, so the functionals' agreement on their size shows little, and it's their changes between members that test them. The runs have a frozen core, and on our test molecules r²SCAN's 2p shifts of Al, Si, P and S were on average 6 to 7% larger than all-electron PySCF's, by up to 0.6 eV, and some metals' were off by as large a share or more. A small shift whose initial- and final-state parts nearly cancel can be off by a larger one. A member with unlike atoms of an element gives the sort that its note names. Unless the quantity names an element, that atom can be of another element from one member to the next, as the one that binds comes first. Outside metals each face has its own zero, its vacuum level, so a change of binding energy between faces includes that of their potentials, and spectra wouldn't show it as it stands. Members can differ in their site and coverage, and their own records have the known errors."], "members": [{"member": "bare Ru(0001)", "note": "1s of O in CF3COOH, bonded to H and C, and to Ru of the surface; counted from free CF3COOH's O bonded to H and C; its sort is unchecked against measurements", "r²SCAN": -3.81, "RPBE": -3.8, "PBEsol": -3.57}, {"member": "Ru(0001), with a quarter layer of O in hcp hollows (2×2)", "note": "1s of O in CF3COOH, bonded to H and C; counted from free CF3COOH's O bonded to H and C; its sort is unchecked against measurements", "r²SCAN": -2.88, "RPBE": -2.98, "PBEsol": -2.84}], "agreement": {"margin": 0.1, "all methods": {"on_each_member's_sign": {"agree": 2, "disagree": 0}, "on_each_pair's_order": {"agree": 1, "disagree": 0}}, "RPBE against r²SCAN": {"on_each_member's_sign": {"agree": 2, "disagree": 0}, "on_each_pair's_order": {"agree": 1, "disagree": 0}, "mean_difference": -0.045, "mean_absolute_difference_as_percent_of_the_mean_size": 1.6, "mean_absolute_difference_in_changes_between_members_as_percent_of_their_mean_size": 11.8}, "PBEsol against r²SCAN": {"on_each_member's_sign": {"agree": 2, "disagree": 0}, "on_each_pair's_order": {"agree": 1, "disagree": 0}, "mean_difference": 0.14, "mean_absolute_difference_as_percent_of_the_mean_size": 4.2, "mean_absolute_difference_in_changes_between_members_as_percent_of_their_mean_size": 21.5}}}, {"quantity": "shift from free CF3COOH's C bonded to 3 F and C, in eV", "methods_and_checks": ["Plane-wave PAW DFT in VASP 6.6.1, as the difference of total energies with and without a core hole, corrected on a surface for the hole's periodic images. Each functional takes the same structure, which r²SCAN+rVV10 in our DFT code relaxed, mostly from a learned potential's proposal. Each element's binding energies are tied to one measured line, so the functionals' agreement on their size shows little, and it's their changes between members that test them. The runs have a frozen core, and on our test molecules r²SCAN's 2p shifts of Al, Si, P and S were on average 6 to 7% larger than all-electron PySCF's, by up to 0.6 eV, and some metals' were off by as large a share or more. A small shift whose initial- and final-state parts nearly cancel can be off by a larger one. A member with unlike atoms of an element gives the sort that its note names. Unless the quantity names an element, that atom can be of another element from one member to the next, as the one that binds comes first. Outside metals each face has its own zero, its vacuum level, so a change of binding energy between faces includes that of their potentials, and spectra wouldn't show it as it stands. Members can differ in their site and coverage, and their own records have the known errors."], "members": [{"member": "bare Ru(0001)", "note": "1s of C in CF3COOH, bonded to 3 F and C; counted from free CF3COOH's C bonded to 3 F and C; its sort is unchecked against measurements", "r²SCAN": -3.02, "RPBE": -3.0, "PBEsol": -2.86}, {"member": "Ru(0001), with a quarter layer of O in hcp hollows (2×2)", "note": "1s of C in CF3COOH, bonded to 3 F and C; counted from free CF3COOH's C bonded to 3 F and C; its sort is unchecked against measurements", "r²SCAN": -1.74, "RPBE": -1.83, "PBEsol": -1.74}], "agreement": {"margin": 0.1, "all methods": {"on_each_member's_sign": {"agree": 2, "disagree": 0}, "on_each_pair's_order": {"agree": 1, "disagree": 0}}, "RPBE against r²SCAN": {"on_each_member's_sign": {"agree": 2, "disagree": 0}, "on_each_pair's_order": {"agree": 1, "disagree": 0}, "mean_difference": -0.035, "mean_absolute_difference_as_percent_of_the_mean_size": 2.3, "mean_absolute_difference_in_changes_between_members_as_percent_of_their_mean_size": 8.6}, "PBEsol against r²SCAN": {"on_each_member's_sign": {"agree": 2, "disagree": 0}, "on_each_pair's_order": {"agree": 1, "disagree": 0}, "mean_difference": 0.08, "mean_absolute_difference_as_percent_of_the_mean_size": 3.4, "mean_absolute_difference_in_changes_between_members_as_percent_of_their_mean_size": 12.5}}}, {"quantity": "shift from the substrate's own line, of a surface atom that the species has changed, in eV", "methods_and_checks": ["Plane-wave PAW DFT in VASP 6.6.1, as the difference of total energies with and without a core hole, corrected on a surface for the hole's periodic images. Each functional takes the same structure, which r²SCAN+rVV10 in our DFT code relaxed, mostly from a learned potential's proposal. Each element's binding energies are tied to one measured line, so the functionals' agreement on their size shows little, and it's their changes between members that test them. The runs have a frozen core, and on our test molecules r²SCAN's 2p shifts of Al, Si, P and S were on average 6 to 7% larger than all-electron PySCF's, by up to 0.6 eV, and some metals' were off by as large a share or more. A small shift whose initial- and final-state parts nearly cancel can be off by a larger one. A member with unlike atoms of an element gives the sort that its note names. Unless the quantity names an element, that atom can be of another element from one member to the next, as the one that binds comes first. Outside metals each face has its own zero, its vacuum level, so a change of binding energy between faces includes that of their potentials, and spectra wouldn't show it as it stands. Members can differ in their site and coverage, and their own records have the known errors."], "members": [{"member": "bare Ru(0001)", "note": "3d5/2 of surface Ru bonded to 9 Ru, and to O of the species; its sort is unchecked against measurements", "r²SCAN": -0.19, "RPBE": -0.19, "PBEsol": -0.16}, {"member": "Ru(0001), with a quarter layer of O in hcp hollows (2×2)", "note": "3d5/2 of surface Ru bonded to 9 Ru, and to O of the species; its sort is unchecked against measurements", "r²SCAN": -0.27, "RPBE": -0.25, "PBEsol": -0.21}], "agreement": {"margin": 0.1, "all methods": {"on_each_member's_sign": {"agree": 2, "disagree": 0}, "on_each_pair's_order": {"agree": 0, "disagree": 0, "too_close_to_tell": 1}}, "RPBE against r²SCAN": {"on_each_member's_sign": {"agree": 2, "disagree": 0}, "on_each_pair's_order": {"agree": 0, "disagree": 0, "too_close_to_tell": 1}, "mean_difference": 0.01, "mean_absolute_difference_as_percent_of_the_mean_size": 4.3, "mean_absolute_difference_in_changes_between_members_as_percent_of_their_mean_size": null}, "PBEsol against r²SCAN": {"on_each_member's_sign": {"agree": 2, "disagree": 0}, "on_each_pair's_order": {"agree": 0, "disagree": 0, "too_close_to_tell": 1}, "mean_difference": 0.045, "mean_absolute_difference_as_percent_of_the_mean_size": 19.6, "mean_absolute_difference_in_changes_between_members_as_percent_of_their_mean_size": null}}}]}